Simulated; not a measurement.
{"formula": "AsTe", "space_group": "C2", "property": "orbital make-up of the electronic states", "method": {"name": "r²SCAN+rVV10, with Löwdin's projections of the states", "program": "our DFT code", "known_error": "In our tests on 61 crystals, our DFT code and VASP agreed within 0.05 eV on a centre and 1 point on a share nine times in ten, but another choice of orbitals often changes a share by 10 to 60% of itself, and typically moves a centre by 0.1 eV, or by 0.3 for an early metal's d and 0.7 for a metal's p."}, "notes": ["Our DFT code projects the states on free atoms' orbitals, made orthogonal by Löwdin's method, and our own script averages over energy, so counts and shares are approximate.", "A shell's centre is the mean energy of the middle 80% of its filled states, over all its element's atoms, and its marks are the means around their 10% and 90% points. Its count includes its share of the bonds, so a formally empty shell has one too.", "Energies are from the valence-band top, and states are counted down to −17 eV. A shell may have gaps between its marks, so its centre is a mean and needn't be a level. Weight in a distant band can pull a mark far out, and the centre too.", "The shares of the highest filled and the lowest empty state are means over any states that are degenerate with them. Those within 0.3 eV can differ, since a flatter band nearby can outweigh that state.", "The rest of the states lies in shells that aren't named, such as most elements' outer s, or in no orbital, as between the atoms.", "These states are calculated without spin–orbit coupling, which would split Te 5p.", "The remaining notes are on the crystal's structure and ground state.", "Without spin–orbit coupling, a narrow gap in r²SCAN+rVV10 of a compound of Sb, Te, Hg or Tl can be too wide as well as too narrow."], "caution": "The crystal's structure or ground state is in some doubt; see the notes after the results.", "structure": {"cell": {"a": 7.685, "b": 5.753, "c": 5.791, "beta": 90.57}, "sites": [["As", "4c", 0.1308, 0, 0.3764], ["Te", "4c", 0.1741, 0.4404, 0.2533]], "relaxed_in": "r²SCAN+rVV10", "starting_structure": "a calculated one from the Alexandria database"}, "values": {"filled_shells": {"As 4s": {"electrons_per_atom": 1.8, "centre_eV": -10.78, "lower_mark_eV": -13.9, "upper_mark_eV": -4.4}, "As 4p": {"electrons_per_atom": 3.1, "centre_eV": -3.65, "lower_mark_eV": -9.1, "upper_mark_eV": -1.2}, "Te 5s": {"electrons_per_atom": 1.9, "centre_eV": -10.95, "lower_mark_eV": -13.5, "upper_mark_eV": -6.5}, "Te 5p": {"electrons_per_atom": 4.1, "centre_eV": -2.56, "lower_mark_eV": -6.2, "upper_mark_eV": -0.6}}, "shares_within_0.3_eV_of_the_valence_band_top_percent": {"Te 5p": 73, "As 4p": 23, "As 4s": 2, "Te 5s": 1, "the rest": 2}, "shares_within_0.3_eV_of_the_conduction_band_bottom_percent": {"As 4p": 44, "Te 5p": 41, "As 4s": 6, "Te 5s": 4, "the rest": 5}, "shares_of_the_highest_filled_state_percent": {"Te 5p": 88, "As 4p": 8, "As 4s": 3, "the rest": 1}, "shares_of_the_lowest_empty_state_percent": {"As 4p": 53, "Te 5p": 32, "Te 5s": 7, "As 4s": 1, "the rest": 7}}, "ground_state": {"method": "r²SCAN+rVV10", "program": "our DFT code", "energy_above_hull_meV_per_atom": 98, "magnetic_order": "none"}, "notes_on_the_results": {"notes": ["The remaining notes are on the crystal's structure and ground state.", "The crystal's relaxation began in space group P1 with 4 atoms in the primitive cell, and ended within 0.03 Å of the higher symmetry of space group C2.", "Another structure of this formula, one built by analogy with a form of SbTe, in space group P-3m1, lies 61 meV per atom below the crystal."]}, "run_times": {"this_property": ["Our DFT code, r²SCAN+rVV10 single point with density of states (4 atoms, 245 k-points, 1,440-point k-mesh for the density of states): 20 s on 16 vCPUs (AMD EPYC)."]}}